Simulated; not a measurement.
{"formula": "SrLa2Te3", "space_group": "Immm", "property": "relaxed structure and formation energy", "method": {"name": "r²SCAN+rVV10", "program": "dft"}, "notes": ["A learned potential took the relaxation's first steps, and DFT finished it. No distortion of lower symmetry was looked for, except any that an order of spins or orbitals brings, so the crystal may be unstable against one.", "The values with spin–orbit coupling rest on a further run, with no atom moved. All the others leave it out.", "The hull is built from a list of measured and predicted phases of these elements, in the same method. Most of those were relaxed by a learned potential and then loosely by DFT, which in a few left the potential's cell as it was.", "The states at the Fermi level are averaged over about 0.1 eV.", "A label such as Te1 counts that element's sites, in the structure's order.", "The formation energy is relative to fcc Sr (ferromagnetic in r²SCAN+rVV10, unlike the real metal; the moments lower that metal by about 8 meV per Sr atom), double hcp La and trigonal Te."], "structure": {"cell": {"a": 4.582, "b": 6.514, "c": 13.874}, "sites": [["Sr", "2a", 0, 0, 0], ["La", "4i", 0, 0, 0.3348], ["Te", "2d", 0.5, 0, 0.5], ["Te", "4j", 0.5, 0, 0.1676]], "relaxed_in": "r²SCAN+rVV10", "before_relaxation": {"source": "a calculated one from the Alexandria database", "space_group": "Immm", "cell": {"a": 4.595, "b": 6.53, "c": 13.965}, "sites": [["Sr", "2a", 0, 0, 0], ["La", "4i", 0, 0, 0.3349], ["Te", "2d", 0.5, 0, 0.5], ["Te", "4j", 0.5, 0, 0.1685]]}}, "values": {"formation_energy_eV_per_atom": -1.875, "energy_above_hull_meV_per_atom": 33, "cohesive_energy_eV_per_atom": 4.86, "band_gap_eV": 0.0, "states_at_fermi_level_per_eV_per_atom": 0.51, "unenhanced_sommerfeld_coefficient_mJ_per_K2_per_mol_of_atoms": 1.19, "density_g_per_cm3": 6.0, "volume_Å3_per_atom": 34.51, "magnetic_order": "none", "formation_energy_with_spin_orbit_eV_per_atom": -1.868, "band_gap_with_spin_orbit_eV": 0.0, "states_at_fermi_level_with_spin_orbit_per_eV_per_atom": 0.5, "dimensions_of_bonding": 3, "is_polar": false, "nearest_neighbours_Å": {"La–Te": 3.24, "Sr–Te": 3.26}, "neighbours": {"Sr": "6 Te at 3.26 Å [SrTe₆ octahedron]", "La": "6 Te (2 at 3.24 and 4 at 3.26 Å) [LaTe₆ octahedron]", "Te1": "4 La at 3.24 Å and 2 Sr at 3.26 Å", "Te2": "4 La at 3.26 Å and 2 Sr at 3.26 Å"}, "lowest_mixture_of_other_formulas": [{"formula": "LaTe", "space_group": "Fm-3m", "share_of_atoms": 0.667, "formation_energy_eV_per_atom": -1.842, "structure_is_from": "the Materials Project"}, {"formula": "SrTe", "space_group": "Fm-3m", "share_of_atoms": 0.333, "formation_energy_eV_per_atom": -2.04, "structure_is_from": "the Materials Project"}], "energy_above_that_mixture_meV_per_atom": 33}, "notes_on_the_results": {"notes": ["Through its 6 Te, Sr shares edges with 2 Sr and 10 La, and corners with 2 Sr (Sr–Te–Sr 180°) and 4 La. Through its 6 Te, La shares edges with 5 Sr and 7 La, and corners with 2 Sr and 4 La (La–Te–La 179 to 180°).", "Another structure of this formula, one from OQMD in space group P-3m1, lies 18 meV per atom below the crystal. That structure has a formation energy of −1.893 eV per atom and 34.7 Å³ per atom, and is listed with 6 atoms in its primitive cell. On its own mesh of k-points, that structure's gap is zero in r²SCAN+rVV10.", "No lower state came from starting with parallel or opposed spins."], "on_the_method": {"known_error": "On compounds with a large volume per atom in our tests, it missed measured formation enthalpies by 0.06 eV per atom and volumes by 1.7% on average. Its competing phases and elements may have used any of our builds. Put on one zero, their energies agreed within 0.13 meV per atom in nine of ten, but about one magnetic run in fifty ended in another state."}}, "run_times": {"relaxation_and_ground_state": ["The learned potential PET-MAD, first guess at the structure, which DFT may not use (6 atoms): 16 s on 4 vCPUs (Intel Xeon).", "r²SCAN+rVV10 single point, 9 runs (6 atoms): from 8 s (160 k-points, light settings) to 20 s (480 k-points) on 4 vCPUs, summing to 1.9 min.", "r²SCAN+rVV10 single point, 4 runs (12 atoms, spin-polarised, light settings): from 9 s (80 k-points) to 14 s (120 k-points) on 16 vCPUs, summing to 50 s.", "r²SCAN+rVV10 relaxation (6 atoms, 200 k-points, 5 steps): 14 s on 16 vCPUs (Intel Xeon).", "r²SCAN+rVV10 single point with band energies (6 atoms, 240 k-points, bands at 193 k-points): 9 s on 16 vCPUs (AMD EPYC).", "r²SCAN+rVV10 single point with density of states (6 atoms, 135 k-points, 1,080-point k-mesh for the density of states): 8 s on 16 vCPUs (Intel Xeon).", "r²SCAN+rVV10+SOC single point with density of states (6 atoms, 135 k-points, 1,080-point k-mesh for the density of states): 20 s on 16 vCPUs (AMD EPYC).", "Together these used 36 vCPU-minutes."]}}